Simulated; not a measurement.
{"formula": "Nb3Fe2", "space_group": "P4/mmm", "property": "magnetocrystalline anisotropy and orbital moments", "method": {"name": "r²SCAN with spin–orbit coupling, in the projected form, by second variation, summed by tetrahedra", "program": "dft", "known_error": "On 20 ferromagnetic metals in our tests, given their measured structures and orders, it had the measured easy direction for 16 and the anisotropy constant within a factor of two for 10, but another order can reverse its sign. r²SCAN has no unique form for spins that can tilt. On 60 random magnets with small cells, in the DFT code but with smearing, older PAW data and coarser k-meshes, the spin–orbit part in its multicollinear form, which we trust less, differed from the projected form's by a median of 21%, and had the other sign for 6. In the projected form, second variation came within 10% of self-consistent runs for 56 of the 58 of those that had both."}, "notes": ["The anisotropy field is 2K/M, the magnetic hardness is √(K/μ₀M²), and the bound on the energy product is for a coercivity as large as that field.", "The anisotropy is for 0 K, and includes the dipolar energy. We haven't tested the orbital moments against measurements.", "An element's sites are numbered as they come in the structure.", "The remaining notes are on the crystal's structure and ground state.", "r²SCAN puts the magnetic metals Cr, Fe and Co too low in energy beside many of their compounds, so one that has been made can seem unstable, most of all where that element is among its competing phases.", "r²SCAN can give a metal moments that are too large, or that the real one lacks, and can choose the wrong order."], "caution": "The crystal's structure or ground state is in some doubt; see the notes after the results.", "values": {"anisotropy_constant_MJ_per_m3": 0.29, "anisotropy_energy_meV_per_magnetic_atom": 0.069, "easy_axis": "c", "direction_is_clear_of_the_k_point_error": true, "anisotropy_field_T": 2.1, "magnetic_hardness_parameter": 1.72, "bound_on_the_energy_product_kJ_per_m3": 24, "spin_magnetisation_T": 0.35, "orbital_moments_μB": {"spins along c": {"Nb1": -0.01, "Nb3": -0.013, "Nb4": -0.011, "Fe1": 0.041, "Fe2": 0.044}, "spins along a": {"Nb1": -0.011, "Nb3": -0.013, "Nb4": -0.015, "Fe1": 0.043, "Fe2": 0.047}}}, "structure": {"cell": {"a": 3.136, "c": 15.669}, "sites": [["Nb", "1a", 0, 0, 0], ["Nb", "1d", 0.5, 0.5, 0.5], ["Nb", "2g", 0, 0, 0.193], ["Nb", "2g", 0, 0, 0.3889], ["Fe", "2h", 0.5, 0.5, 0.0972], ["Fe", "2h", 0.5, 0.5, 0.2927]], "relaxed_in": "r²SCAN", "starting_structure": "a guess, made by putting other elements into a known structure and scaling its cell"}, "ground_state": {"method": "r²SCAN", "program": "dft", "energy_above_hull_meV_per_atom": 94, "magnetic_order": "ferromagnetic", "kind_of_order_is_decided_in_this_method": false}, "notes_on_the_results": {"notes": ["Spin–orbit coupling is added to the collinear state by second variation. In r²SCAN the spin moments within atomic spheres are Nb1 −0.45, Nb3 −0.49, Nb4 −0.32, Fe1 2.03, Fe2 2.07 μB. The magnetic atoms are taken to be those of Fe1 and Fe2.", "The easy axis is c. Spins at right angles to it, along a, cost 0.069 meV per magnetic atom more, so K = 0.286 MJ/m³, to within about 0.051 from the k-points and how they are summed.", "In meV per magnetic atom, the energy along a less that along c is made of +0.069 from spin–orbit coupling in second variation with smearing, +0.004 from removing the smearing and −0.004 from the dipolar fields between the atoms (without a sample's shape). Half the change in each element's spin–orbit energy is Nb +0.031, Fe +0.031. That splits what two elements cause together equally between them, and would add up to the first part if second order were exact.", "Orbital moments are means over a site's atoms, projected on orthogonalised (Löwdin) atomic orbitals, in second variation, and positive where parallel to the atom's spin.", "The dipolar part is summed over the spin density of the run without spin–orbit coupling. It leaves out each atom's field on itself, taking an atom to be all the points that lie nearest to it.", "In its projected form, r²SCAN sees the spin density only along the direction that is being tested, so a tilt of the spins away from that direction has no exchange field.", "The finest k-mesh has 2,304 points. The directions' energies are summed on it by tetrahedra, which have no smearing but converge more slowly with the k-mesh. The density, the spin and orbital moments and the elements' shares have a Gaussian smearing of 0.1 eV. The PAW data and the cutoff, of 561 eV, are the defaults of the DFT code.", "The remaining notes are on the crystal's structure and ground state.", "Another structure of this formula, one built by analogy with a form of Nb₃Os₂, in space group Cmm2, lies 54 meV per atom below the crystal.", "The magnetic order is undecided, since the lowest states are too close to rank with confidence."]}, "run_times": {"this_property": ["r²SCAN single point (10 atoms, 288 k-points, spin-polarised): 59 s on 4 vCPUs (Intel Xeon).", "NumPy and SciPy, dipolar sum over the spin density: 12 s on 4 vCPUs (Intel Xeon).", "r²SCAN single point with force-theorem magnetic anisotropy, continued from the converged state (10 atoms, 288 k-points, 2,304-point k-mesh for the non-self-consistent bands, spin-polarised): 8.0 min on 4 vCPUs (Intel Xeon).", "Together these used 37 vCPU-minutes."]}}